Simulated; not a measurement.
{"formula": "Mn2Br3Cl", "space_group": "C2/m", "property": "relaxed structure and formation energy", "method": {"name": "r²SCAN+U+rVV10 (U = 1.7 eV on Mn)", "program": "dft", "known_error": "On oxides and halides with a U in our tests, it missed measured formation enthalpies by 0.03 eV per atom and volumes by 2% on average. Its competing phases and elements may have used any of our builds. Put on one zero, their energies agreed within 0.13 meV per atom in nine of ten, but about one magnetic run in fifty ended in another state."}, "notes": ["A learned potential took the relaxation's first steps, and DFT finished it. No distortion of lower symmetry was looked for, except any that an order of spins or orbitals brings, so the crystal may be unstable against one.", "The hull is built from a list of measured and predicted phases of these elements, in the same method. Most of those were relaxed by a learned potential and then loosely by DFT, which in a few left the potential's cell as it was.", "The energies of the metals with a U, and of O₂, F₂ and Cl₂, each have a shift that is fitted to measured formation enthalpies.", "A label such as Mn1 counts that element's sites, in the structure's order.", "The formation energy is relative to Mn's fitted energy, solid Br₂ and Cl₂'s fitted energy.", "Our list of phases has no other structure of this formula, so none was compared.", "Its gap is called direct or indirect in the zone of the magnetic cell, which is twice as large as the crystal's primitive cell and folds its bands.", "In our tests on five chlorides and bromides, the gap in r²SCAN with a U was up to 1.5 eV too narrow.", "r²SCAN+U+rVV10 can choose the wrong magnetic order, or give one to a crystal that really has none."], "structure": {"cell": {"a": 16.499, "b": 3.823, "c": 13.212, "beta": 131.25}, "sites": [["Mn", "4i", 0.2505, 0, 0.3742], ["Mn", "4i", 0.2483, 0, 0.8723], ["Br", "4i", 0.1271, 0, 0.9386], ["Br", "4i", 0.1263, 0, 0.4422], ["Br", "4i", 0.3737, 0, 0.8101], ["Cl", "4i", 0.3587, 0, 0.2979]], "relaxed_in": "r²SCAN+U+rVV10 (U = 1.7 eV on Mn)", "before_relaxation": {"source": "a calculated one from the Alexandria database", "space_group": "C2/m", "cell": {"a": 17.665, "b": 3.837, "c": 13.297, "beta": 128.77}, "sites": [["Mn", "4i", 0.2474, 0, 0.371], ["Mn", "4i", 0.2524, 0, 0.8763], ["Br", "4i", 0.1375, 0, 0.9438], ["Br", "4i", 0.1406, 0, 0.4553], ["Br", "4i", 0.3654, 0, 0.8031], ["Cl", "4i", 0.3428, 0, 0.2853]]}}, "values": {"formation_energy_eV_per_atom": -1.349, "energy_above_hull_meV_per_atom": 4, "band_gap_eV": 3.51, "gap_is_direct": true, "least_direct_gap_eV": 3.51, "density_g_per_cm3": 4.08, "volume_Å3_per_atom": 26.11, "magnetic_order": "antiferromagnetic", "kind_of_order_is_decided_in_this_method": true, "net_moment_μB_per_formula_unit": 0.0, "dimensions_of_bonding": 2, "is_polar": false, "nearest_neighbours_Å": {"Mn–Cl": 2.56, "Mn–Br": 2.66}, "neighbours": {"Mn1": "1 Cl at 2.56 Å and 5 Br (4 at 2.68 and 1 at 2.73 Å) [MnClBr₅ octahedron]", "Mn2": "2 Cl at 2.57 Å and 4 Br (1 at 2.66, 1 at 2.68 and 2 at 2.71 Å) [MnCl₂Br₄ octahedron, angles 87 to 96°]", "Br1": "3 Mn (1 at 2.66 and 2 at 2.71 Å)", "Br2": "3 Mn (2 at 2.68 and 1 at 2.73 Å)", "Br3": "3 Mn at 2.68 Å", "Cl": "3 Mn (1 at 2.56 and 2 at 2.57 Å)"}, "shortest_distances_of_other_pairs_Å": {"Mn–Mn": 3.79}, "lowest_mixture_of_other_formulas": [{"formula": "MnBr2", "space_group": "P-3m1", "share_of_atoms": 0.75, "formation_energy_eV_per_atom": -1.259, "structure_is_from": "the Materials Project"}, {"formula": "MnCl2", "space_group": "R-3m", "share_of_atoms": 0.25, "formation_energy_eV_per_atom": -1.635, "structure_is_from": "the Materials Project"}], "energy_above_that_mixture_meV_per_atom": 4}, "notes_on_the_results": {"notes": ["Through its 5 Br and 1 Cl, Mn1 shares edges with 6 Mn. Through its 4 Br and 2 Cl, Mn2 shares edges with 6 Mn.", "The strongest bonds, judged by their lengths, form layers, and the shortest contact between those is Br–Br at 3.83 Å.", "Occupations of the d shells' natural orbitals, out of 1 for each spin, with U = 1.7 eV on Mn: Mn1, majority 1.00 × 5 and minority 0.11, 0.10, 0.02 × 3; Mn2, majority 1.00 × 5 and minority 0.10, 0.09, 0.02 × 3."]}, "run_times": {"relaxation_and_ground_state": ["The learned potential PET-OMat, first guess at the structure, which DFT may not use (12 atoms): 17 s on 4 vCPUs (AMD EPYC).", "r²SCAN+U+rVV10 single point, 14 runs (spin-polarised): from 10 s (12 atoms, 20 k-points, light settings) to 20 s (24 atoms, 10 k-points, light settings) on 4 vCPUs (Intel Xeon), summing to 3.6 min.", "r²SCAN+U+rVV10 single point, 22 runs (spin-polarised, light settings): from 4 s (24 atoms, 12 k-points) to 11 s (48 atoms, 9 k-points) on 16 vCPUs, summing to 2.3 min.", "r²SCAN+U+rVV10 relaxation, 5 runs (spin-polarised): from 8 s (12 atoms, 36 k-points, 2 steps) to 17 s (24 atoms, 60 k-points, 2 steps) on 16 vCPUs (AMD EPYC), summing to 56 s.", "r²SCAN+U+rVV10 single point with band energies, 4 runs (24 atoms, 60 k-points, spin-polarised): from 13 s (bands at 6 k-points) to 27 s (bands at 37 k-points) on 16 vCPUs (AMD EPYC), summing to 80 s.", "Together these used 89 vCPU-minutes."]}}